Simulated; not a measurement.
{"formula": "CaMg2Ni", "space_group": "Cmcm", "property": "electric field gradients and quadrupole couplings", "method": {"name": "r²SCAN", "program": "our DFT code", "known_error": "In our tests on 74 crystals, 83 quadrupole couplings of various elements lay typically 10% from the measured ones, and within 25% four times in five, though small ones can be far off."}, "notes": ["The gradients are for atoms at rest. Vzz is the tensor's principal value of largest size. A coupling is the size of eQVzz/h, for the isotope's tabulated quadrupole moment Q (Stone, IAEA, INDC(NDS)-0833, 2021).", "The gradient at Ni is less sure than the known error says. In our repeats of gradients over 0.3 × 10²¹ V/m² that passed our other checks, our DFT code's and VASP's sizes differed by over a quarter at 17 of 48 sites of Ni and 12 of 44 of Ir, against 4% of all others."], "caution": "Some of these results are doubtful; see the notes after them.", "values": {"sites": {"Ca": {"Vzz_1e21_V_per_m2": 2.26, "asymmetry": 0.59, "isotope": "43Ca", "quadrupole_coupling_size_MHz": 2.22, "highest_NQR_line_MHz": 0.459}, "Mg": {"Vzz_1e21_V_per_m2": 0.97, "asymmetry": 1.0, "isotope": "25Mg", "quadrupole_coupling_size_MHz": 4.68, "highest_NQR_line_MHz": 1.24}, "Ni": {"Vzz_1e21_V_per_m2": -0.83, "asymmetry": 0.9, "isotope": "61Ni", "quadrupole_coupling_size_MHz": 3.27, "highest_NQR_line_MHz": 1.84}}}, "structure": {"cell": {"a": 4.148, "b": 10.489, "c": 8.027}, "sites": [["Ca", "4c", 0, 0.056, 0.25], ["Mg", "8f", 0, 0.3403, 0.0599], ["Ni", "4c", 0, 0.7669, 0.25]], "relaxed_in": "r²SCAN", "starting_structure": "a calculated one from the Alexandria database"}, "ground_state": {"method": "r²SCAN", "program": "our DFT code", "energy_above_hull_meV_per_atom": 43, "magnetic_order": "none"}, "notes_on_the_results": {"notes": ["At Ca and Ni, a coarser mesh of k-points may change the gradient by up to a quarter, or by 0.04 × 10²¹ V/m² where it is small.", "Where the asymmetry is near 1, Vzz's sign and axis say little."]}, "run_times": {"this_property": ["Our DFT code, r²SCAN single point with electric field gradients, 2 runs (8 atoms): 12 s (1,024 k-points) and 22 s (2,240 k-points) on 16 vCPUs (AMD EPYC)."]}}